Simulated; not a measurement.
{"formula": "SrMoO4", "space_group": "I4_1/a", "property": "the optical frequencies, with the atoms that move in each", "method": {"name": "lattice dynamics at Γ, starting from the crystal as relaxed in optB88-vdW", "program": "VASP 6.6.1", "run_in": "optB88-vdW", "as_run": ["VASP calculated the vibrations at Γ from displacements in optB88-vdW, for the relaxed crystal."], "in_general": "The harmonic frequencies at the zone centre of the primitive cell are calculated in the ground state's own method and magnetic order, for a metal or an insulator. They leave out the longitudinal shift, anharmonicity and the rest of the zone, so they can't show that a crystal is stable. Against 15 or more crystals' measurements, r²SCAN's and HSE06's highest frequency was typically 2 or 3% off, more if soft. Our DFT code gives the force constants, or VASP the forces on displaced atoms, from which our own scripts take them. The scripts impose the crystal's symmetry and the acoustic sum rule, and find the modes."}, "notes": ["VASP calculated the vibrations at Γ from displacements in optB88-vdW, for the relaxed crystal."], "structure": {"origin_choice": 2, "cell": {"a": 5.42, "c": 12.04}, "sites": [["Sr", "4a", 0, 0.25, 0.125], ["Mo", "4b", 0, 0.25, 0.625], ["O", "16f", 0.1383, 0.0119, 0.7067]], "relaxed_in": "optB88-vdW", "starting_structure": "a measured one from the Crystallography Open Database"}, "values": {"lowest_optical_vibration_at_Γ_in_cm⁻¹": 96, "highest_vibration_at_Γ_without_the_longitudinal_shift_in_cm⁻¹": 869}, "notes_on_the_results": {"notes": ["Optical vibrations at Γ in cm⁻¹, each with the element that has the largest share of its kinetic energy: 96 (63% Mo), 112 (×2, 58% Sr), 126 (×2, 77% O), 140 (×2, 38% Mo), 152 (62% Sr), 163 (84% Sr), 165 (×2, 43% Sr), 185 (100% O), 232 (100% O), 234 (×2, 86% O), 255 (86% O), 309 (×2, 85% O), 316 (100% O), 323 (99% O), 358 (94% O), 372 (×2, 92% O), 391 (100% O), 392 (97% O), 775 (82% O), 783 (×2, 79% O), 790 (×2, 78% O), 826 (79% O), 869 (100% O), 869 (100% O). In a polar crystal these are the transverse frequencies.", "Each element's frequency in cm⁻¹, if one of its atoms moved in every primitive cell, all in step, with the other atoms held, as a root mean square over sites and directions: Sr 135, Mo 389 and O 493. The root mean square of all the frequencies at Γ, with the three acoustic ones as zero, is 436 cm⁻¹."]}, "run_times": {"this_calculation": ["VASP, optB88-vdW forces in one displaced cell for Γ phonons, 10 runs (12 atoms, 75 k-points): 1.8 to 4.0 min each on 16 vCPUs, summing to 31 min."]}}